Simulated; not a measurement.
{"formula": "Mo2CrGa", "space_group": "Ama2", "property": "relaxed structure and formation energy", "method": {"name": "r²SCAN", "program": "dft", "known_error": "On magnetic metals in our tests, it missed measured formation enthalpies by 0.08 eV per atom and volumes by 2% on average. Its competing phases and elements may have used any of our builds. Put on one zero, their energies agreed within 0.13 meV per atom in nine of ten, but about one magnetic run in fifty ended in another state."}, "notes": ["A learned potential took the relaxation's first steps, and DFT finished it. No distortion of lower symmetry was looked for, except any that an order of spins or orbitals brings, so the crystal may be unstable against one.", "The hull is built from a list of measured and predicted phases of these elements, in the same method. Most of those were relaxed by a learned potential and then loosely by DFT, which in a few left the potential's cell as it was.", "In our tests the cohesive energies of 22 transition metals missed by 0.4 eV per atom on average, and a compound carries its elements' errors in proportion.", "The states at the Fermi level are averaged over about 0.1 eV.", "A label such as Mo1 counts that element's sites, in the structure's order.", "The formation energy is relative to bcc Mo, antiferromagnetic bcc Cr and α-Ga.", "Our list of phases has no other structure of this formula, so none was compared.", "r²SCAN puts the magnetic metals Cr, Fe and Co too low in energy beside many of their compounds, so one that has been made can seem unstable, most of all where that element is among its competing phases. In our tests, the formation energies of CoSb, Co₂P, Zr₂Co, HfCo₂, FeGe, FeSi and Cr₃Si lay about 0.1 to 0.2 eV per atom above measured ones, but those of Pt's alloys with Cr or Fe (CrPt₃, FePt, FePt₃ and Fe₃Pt) lay about as far below.", "r²SCAN can give a metal moments that are too large, or that the real one lacks, and can choose the wrong order."], "structure": {"cell": {"a": 4.904, "b": 6.813, "c": 6.858}, "sites": [["Mo", "4a", 0, 0, 0], ["Mo", "4b", 0.25, 0.1242, 0.3696], ["Cr", "4b", 0.25, 0.3735, 0.118], ["Ga", "4b", 0.25, 0.2422, 0.7465]], "relaxed_in": "r²SCAN", "before_relaxation": {"source": "a calculated one from the Open Quantum Materials Database", "space_group": "Ama2", "cell": {"a": 4.921, "b": 6.823, "c": 6.829}, "sites": [["Mo", "4a", 0, 0, 0], ["Mo", "4b", 0.25, 0.1233, 0.374], ["Cr", "4b", 0.25, 0.3741, 0.1223], ["Ga", "4b", 0.25, 0.2431, 0.7487]]}}, "values": {"formation_energy_eV_per_atom": -0.05, "energy_above_hull_meV_per_atom": 99, "cohesive_energy_eV_per_atom": 4.45, "band_gap_eV": 0.0, "states_at_fermi_level_per_eV_per_atom": 0.57, "unenhanced_sommerfeld_coefficient_mJ_per_K2_per_mol_of_atoms": 1.33, "density_g_per_cm3": 9.09, "volume_Å3_per_atom": 14.32, "magnetic_order": "antiferromagnetic", "kind_of_order_is_decided_in_this_method": true, "net_moment_μB_per_formula_unit": 0.0, "dimensions_of_bonding": 3, "is_polar": true, "nearest_neighbours_Å": {"Mo–Cr": 2.41, "Mo–Mo": 2.45, "Cr–Ga": 2.66}, "neighbours": {"Mo1": "6 Mo (2 at 2.45, 2 at 2.94 and 2 at 2.98 Å), 4 Ga (2 at 2.69 and 2 at 2.73 Å) and 4 Cr (2 at 2.94 and 2 at 3.02 Å)", "Mo2": "4 Cr (1 at 2.41, 1 at 2.42 and 2 at 2.99 Å), 4 Ga (1 at 2.71, 1 at 2.74 and 2 at 2.75 Å) and 6 Mo (2 at 2.94 and 4 at 2.98 Å)", "Cr": "8 Mo (2 at 2.41 to 2.42 and 6 at 2.94 to 3.02 Å), 4 Ga (1 at 2.66, 1 at 2.70 and 2 at 2.72 Å) and 2 Cr at 3.00 Å", "Ga": "4 Cr (1 at 2.66, 1 at 2.70 and 2 at 2.72 Å) and 8 Mo at 2.69 to 2.75 Å [icosahedron]"}, "lowest_mixture_of_other_formulas": [{"formula": "Mo3Ga", "space_group": "Pm-3n", "share_of_atoms": 0.667, "formation_energy_eV_per_atom": -0.187, "structure_is_from": "the Materials Project"}, {"formula": "Cr4Ga", "space_group": "I4/m", "share_of_atoms": 0.278, "formation_energy_eV_per_atom": -0.062, "structure_is_from": "Alexandria"}, {"formula": "CrGa", "space_group": "P4/mmm", "share_of_atoms": 0.056, "formation_energy_eV_per_atom": -0.126, "structure_is_by_analogy": true}], "energy_above_that_mixture_meV_per_atom": 99}, "run_times": {"relaxation_and_ground_state": ["The learned potential PET-OMat, first guess at the structure, which DFT may not use (8 atoms): 9 s on 4 vCPUs (AMD EPYC).", "r²SCAN single point, 3 runs (8 atoms, spin-polarised): from 40 s (96 k-points) to 2.6 min (320 k-points, light settings) on 4 vCPUs (AMD EPYC), summing to 5.1 min.", "r²SCAN single point (16 atoms, 192 k-points, spin-polarised, light settings): 4.5 min on 16 vCPUs (AMD EPYC).", "r²SCAN relaxation, 5 runs (8 atoms, spin-polarised): from 19 s (320 k-points, 5 steps) to 24 s (288 k-points, 7 steps) on 16 vCPUs (AMD EPYC), summing to 1.9 min.", "r²SCAN single point, 4 runs (8 atoms): from 15 s (384 k-points, light settings) to 26 s (400 k-points, spin-polarised, light settings) on 4 vCPUs (AMD EPYC), summing to 87 s.", "r²SCAN single point, 16 runs (spin-polarised): from 10 s (8 atoms, 320 k-points, light settings) to 4.3 min (32 atoms, 96 k-points, light settings) on 16 vCPUs, summing to 9.9 min.", "r²SCAN single point with band energies (8 atoms, 700 k-points, bands at 524 k-points, spin-polarised): 57 s on 16 vCPUs (AMD EPYC).", "Together these used 5.0 vCPU-hours."]}}